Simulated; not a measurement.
{"subject": "2H-WS₂ with C on 2.08% of the S sites (7.7×10²⁰ cm⁻³)", "series": ["Dopants on 2.08% of the S sites of 2H-WS₂ (7.7×10²⁰ cm⁻³)", "C on S in 2H-WS₂"], "host": {"name": "2H-WS₂", "space_group": "P6_3/mmc", "conventional_vectors_ang": {"a": [3.17, 0.0, 0.0], "b": [-1.585, 2.746, 0.0], "c": [0.0, 0.0, 12.494]}, "about": "Its lattice was relaxed beforehand in our DFT code, with r²SCAN+rVV10. It's the bulk layered crystal, and not a monolayer. Where the cell has several layers, only one holds a dopant.", "conduction_edge_at": "0.53 of the way from Γ to K", "valence_edge_at": "Γ"}, "cell": {"about": "One neutral dopant in a periodic cell with the undoped lattice, so the dopants form an ordered array, all of them substitutional, with no pairs, clusters or compensating defects. It doesn't show whether so much can be dissolved, or how much of it would be active in a real sample. In particular, one neutral dopant can't form a negative DX centre by taking another's electron.", "formula": "W24S47C", "nearest_dopants_apart_ang": 11.0, "vectors_ang": [[0.0, -10.983, 0.0], [-9.511, -5.491, 0.0], [0.0, 0.0, -12.494]]}, "structure": {"method": "r²SCAN+rVV10 in VASP 6.6.1 (our patched build), on a k-mesh of 3×3×3, through Γ, with our own optimiser. PBEsol first relaxed 6 starts with no symmetry in a cell of 72 atoms: the dopant on its site, with its neighbours moved out or in, with a bond broken in either of two ways, and shaken. r²SCAN+rVV10 then relaxed the lowest few there, each with the symmetry that it nearly had, and the best once more with no symmetry and a bond stretched. A form with less symmetry is taken only if it's lower by about 0.03 eV. In r²SCAN+rVV10, a dopant whose valence differs from the replaced atom's began with a moment, and unless one is given lost it, or was lower without it. A hybrid's own relaxation, which wasn't run, might trap a carrier that this leaves free.", "site": "S site, beside 3 W", "point_group": "3m", "keeps_the_site's_symmetry": true, "dopant's_move_ang": 0.64, "bonds_ang": ["W 2.026", "W 2.026", "W 2.026"], "the_replaced_atom's_bonds_ang": ["W 2.409", "W 2.409", "W 2.409"], "atoms_near_the_dopant_ang": ["C 0.000 0.000 0.000", "W 0.000 1.793 0.943", "W -1.553 -0.896 0.943", "W 1.553 -0.896 0.943", "S 0.000 0.000 2.606", "S -1.560 -2.721 -0.644", "S 3.137 0.009 -0.644", "S 1.560 -2.721 -0.644", "S -1.576 2.712 -0.644", "S -3.137 0.009 -0.644", "S 1.576 2.712 -0.644", "W 3.185 1.839 0.910", "W 0.000 -3.678 0.910", "W -3.185 1.839 0.910", "S -1.580 -2.765 2.480", "S 3.185 0.014 2.480", "S 1.580 -2.765 2.480", "S -1.605 2.751 2.480", "S -3.185 0.014 2.480", "S 1.605 2.751 2.480", "S 0.000 1.825 -3.746", "S -1.580 -0.912 -3.746", "S 1.580 -0.912 -3.746"]}, "lattice_strain": {"method": "r²SCAN+rVV10 in VASP 6.6.1 (our patched build): the doped cell's stress, less the undoped cell's and corrected for the plane waves' cutoff and the forces left on its atoms, over the host's stiffness. This is the strain that would free the cell, to first order, averaged over the dopant's orientations. It includes the free carriers' own effect. The bands below are at the undoped lattice, and the gap's further change is the undoped host's under this strain, in r²SCAN+rVV10.", "known_error": "Against measured lattices, for 17 dopants in Si, Ge, diamond, GaAs, GaSb and two oxides, the median error in the strain over the dopants' density was 0.25 Å³, or 9%, with every sign right, which passed our check. In those oxides, Nb's in SrTiO₃ was 1% too large, and Sn's in In₂O₃ 37% too small. It has no layered host.", "mean_linear_strain_percent": -0.083, "by_axis_percent": {"across c": 0.015, "along c": -0.281}, "linear_strain_over_the_dopants'_density_ang3": -1.09, "gap's_further_change_eV": -0.015}, "bands": {"method": "Each method is a self-consistent run in VASP 6.6.1 (our patched build) on the structure above, with a Gaussian smearing of 0.08 eV and no spin–orbit coupling. Our own script unfolds its orbitals by projecting them on the host's Bloch states. A doped cell's band edge is where most of the weight of the host's edge state has gone, so the dopant's own states may lie in the gap beyond it. Where the dopant splits degenerate states, an edge or valley is the mean of those that fold onto one k-point of the cell. Changes are from the same cell with no dopant, and an edge's own shift is against the mean potential at the cores of the host's atoms beyond the dopant's neighbours. A share on an atom is that of the weight within all the atoms' spheres. Carriers count as free where over half of their orbital (or 35%, if that gives a whole number of them) lies on the host's few states nearest the edge, or nearly all on its nearest dozen, and the edge itself holds some. Two filled orbitals that share one such state evenly count as one. The plane waves reach 430 eV, with the PAW files C_GW, S_GW and W_sv. Levels are from the doped cell's valence edge, and their ranges are over the k-points that were run. The dopant's own are the states with over a quarter of their weight on it, within the energies that were looked at. For these levels, an edge that isn't well defined is taken as the undoped cell's, aligned by the potential at the cores, or, in a cell with no free carriers or partly filled band, as its lowest empty level, if that is higher.", "known_error": "Which of a dopant's carriers are bound, and its own levels, weren't checked against measurements, and one dopant in a cell can't be a mixture of charge states. Mo on 6.25% of In₂O₃'s In sites has no free electrons here in HSE06, though measured Mo-doped films have 2 to 5×10²⁰ cm⁻³. In our tests on F in ZnO and Al in Si, a cutoff of 620 eV with finer grids moved the meta-GGAs' change of gap, Fermi level and mass by at most 1%. For Al in 54 atoms of Si, a finer k-mesh moved HSE06's by 3%, 1% and under 1%. The array's shape matters. For 147 dopants in two shapes of cell, scaled to one concentration, r²SCAN's change of gap differed by a median of 0.012 eV (28% of it), and for one in ten by over 0.04 eV, or more than its own size.", "HSE06, a screened hybrid": {"k_mesh": "2×2×2, shifted off Γ", "spin": "It was run without spin.", "outcome": "It gives no free carriers.", "undoped_gap_eV": 1.576, "conduction_edge": {"shift_eV": 0.079, "weight_kept_percent": 91, "on_the_dopant_percent": 0.4, "split_between": [{"shift_eV": 0.031, "weight_percent": 61}, {"shift_eV": 0.106, "weight_percent": 21}, {"shift_eV": 0.335, "weight_percent": 9}]}, "valence_edge": {"note": "It isn't well defined, since the dopant spreads its weight over levels that lie well apart.", "split_between": [{"shift_eV": -0.249, "weight_percent": 71}, {"shift_eV": 0.799, "weight_percent": 25}]}, "gap_between_the_cell's_filled_and_empty_bands_at_the_k_points_run_eV": 0.955, "next_valleys": [{"band": "conduction", "at": "0.25 of the way from K to H", "from_the_edge_when_undoped_eV": 0.123, "change_eV": -0.097}], "valence_band_at_the_level_that_one_hole_for_each_dopant_would_reach": {"slope_over_the_undoped_band's": 0.75, "at_each_pair_of_k_points": [0.75, 0.76], "with_only_the_seven_nearest_put_down_to_the_array": 0.71, "with_the_array's_own_slowing": 0.63, "weight_kept_percent": 80, "on_the_dopant_percent": 1.9, "mostly_in_its_shell": "p", "on_the_replaced_atom_when_undoped_percent": 0.6}, "impurity_bands_in_the_gap": [{"mean_eV": 0.73, "range_eV": [0.71, 0.81], "filled_percent": 0, "on_the_dopant_percent": 22, "on_its_neighbours_percent": 11, "can_hold_electrons": 2}], "energies_looked_at_eV": [-1.4, 3.0]}, "r²SCAN, a meta-GGA": {"k_mesh": "5×5×5, through Γ", "spin": "It was run without spin.", "outcome": "It gives no free carriers.", "undoped_gap_eV": 1.149, "conduction_edge": {"shift_eV": 0.073, "weight_kept_percent": 91, "on_the_dopant_percent": 0.4, "split_between": [{"shift_eV": 0.03, "weight_percent": 60}, {"shift_eV": 0.093, "weight_percent": 20}, {"shift_eV": 0.304, "weight_percent": 9}]}, "valence_edge": {"note": "It isn't well defined, since the dopant spreads its weight over levels that lie well apart.", "split_between": [{"shift_eV": -0.274, "weight_percent": 60}, {"shift_eV": 0.477, "weight_percent": 35}]}, "gap_between_the_cell's_filled_and_empty_bands_at_the_k_points_run_eV": 0.616, "next_valleys": [{"band": "conduction", "at": "0.25 of the way from K to H", "from_the_edge_when_undoped_eV": 0.169, "change_eV": -0.088}], "valence_band_at_the_level_that_one_hole_for_each_dopant_would_reach": {"slope_over_the_undoped_band's": 0.72, "at_each_pair_of_k_points": [0.72, 0.72], "with_only_the_seven_nearest_put_down_to_the_array": 0.68, "with_the_array's_own_slowing": 0.59, "weight_kept_percent": 77, "on_the_dopant_percent": 2.5, "mostly_in_its_shell": "p", "on_the_replaced_atom_when_undoped_percent": 0.7}, "impurity_bands_in_the_gap": [{"mean_eV": 0.39, "range_eV": [0.34, 0.48], "filled_percent": 0, "on_the_dopant_percent": 21, "on_its_neighbours_percent": 11, "can_hold_electrons": 2}], "energies_looked_at_eV": [-1.5, 2.4]}, "TASK, a meta-GGA made for band gaps": {"k_mesh": "5×5×5, through Γ", "spin": "It was run without spin.", "outcome": "It gives no free carriers.", "undoped_gap_eV": 1.373, "conduction_edge": {"shift_eV": 0.072, "weight_kept_percent": 91, "on_the_dopant_percent": 0.4, "split_between": [{"shift_eV": 0.03, "weight_percent": 58}, {"shift_eV": 0.092, "weight_percent": 23}, {"shift_eV": 0.276, "weight_percent": 10}]}, "valence_edge": {"note": "It isn't well defined, since the dopant spreads its weight over levels that lie well apart.", "split_between": [{"shift_eV": -0.274, "weight_percent": 62}, {"shift_eV": 0.538, "weight_percent": 34}]}, "gap_between_the_cell's_filled_and_empty_bands_at_the_k_points_run_eV": 0.66, "next_valleys": [{"band": "conduction", "at": "0.25 of the way from K to H", "from_the_edge_when_undoped_eV": 0.023, "change_eV": -0.085}], "valence_band_at_the_level_that_one_hole_for_each_dopant_would_reach": {"slope_over_the_undoped_band's": 0.73, "at_each_pair_of_k_points": [0.73, 0.73], "with_only_the_seven_nearest_put_down_to_the_array": 0.68, "with_the_array's_own_slowing": 0.59, "weight_kept_percent": 77, "on_the_dopant_percent": 2.4, "mostly_in_its_shell": "p", "on_the_replaced_atom_when_undoped_percent": 0.7}, "impurity_bands_in_the_gap": [{"mean_eV": 0.44, "range_eV": [0.39, 0.54], "filled_percent": 0, "on_the_dopant_percent": 20, "on_its_neighbours_percent": 12, "can_hold_electrons": 2}], "energies_looked_at_eV": [-1.4, 2.6]}, "LAK, a meta-GGA made for gaps and bonding": {"k_mesh": "5×5×5, through Γ", "spin": "It was run without spin.", "outcome": "It gives no free carriers.", "undoped_gap_eV": 1.193, "conduction_edge": {"shift_eV": 0.073, "weight_kept_percent": 91, "on_the_dopant_percent": 0.4, "split_between": [{"shift_eV": 0.029, "weight_percent": 59}, {"shift_eV": 0.089, "weight_percent": 22}, {"shift_eV": 0.294, "weight_percent": 9}]}, "valence_edge": {"note": "It isn't well defined, since the dopant spreads its weight over levels that lie well apart.", "split_between": [{"shift_eV": -0.283, "weight_percent": 60}, {"shift_eV": 0.49, "weight_percent": 36}]}, "gap_between_the_cell's_filled_and_empty_bands_at_the_k_points_run_eV": 0.633, "next_valleys": [{"band": "conduction", "at": "0.25 of the way from K to H", "from_the_edge_when_undoped_eV": 0.164, "change_eV": -0.083}], "valence_band_at_the_level_that_one_hole_for_each_dopant_would_reach": {"slope_over_the_undoped_band's": 0.72, "at_each_pair_of_k_points": [0.72, 0.72], "with_only_the_seven_nearest_put_down_to_the_array": 0.67, "with_the_array's_own_slowing": 0.58, "weight_kept_percent": 76, "on_the_dopant_percent": 2.5, "mostly_in_its_shell": "p", "on_the_replaced_atom_when_undoped_percent": 0.7}, "impurity_bands_in_the_gap": [{"mean_eV": 0.4, "range_eV": [0.35, 0.49], "filled_percent": 0, "on_the_dopant_percent": 20, "on_its_neighbours_percent": 11, "can_hold_electrons": 2}], "energies_looked_at_eV": [-1.5, 2.5]}, "agreement": "The methods agree on the number of free carriers."}, "run_times": ["PBEsol relaxation of a doped cell in VASP, 6 runs (72 atoms): 417 to 1,498 s each on 8 vCPUs (AMD EPYC, Intel Xeon).", "r²SCAN+rVV10 relaxation of a doped cell in VASP, 2 runs (72 atoms): 1,164 to 2,098 s each on 32 vCPUs (AMD EPYC).", "r²SCAN bands of the doped cell in VASP (72 atoms): 1,436 s on 32 vCPUs (AMD EPYC).", "r²SCAN+rVV10 stress of the doped cell in VASP (72 atoms): 1,805 s on 32 vCPUs (Intel Xeon).", "r²SCAN+rVV10 stress of the undoped cell in VASP (72 atoms): 1,275 s on 32 vCPUs (AMD EPYC).", "r²SCAN bands of the undoped cell in VASP (72 atoms): 1,256 s on 32 vCPUs (Intel Xeon).", "TASK bands of the doped cell in VASP (72 atoms): 1,260 s on 32 vCPUs (Intel Xeon).", "TASK bands of the undoped cell in VASP (72 atoms): 962 s on 32 vCPUs (Intel Xeon).", "LAK bands of the doped cell in VASP (72 atoms): 1,576 s on 32 vCPUs (Intel Xeon).", "LAK bands of the undoped cell in VASP (72 atoms): 1,447 s on 32 vCPUs (Intel Xeon).", "HSE06 bands of the doped cell in VASP (72 atoms): 8,207 s on 32 vCPUs (Intel Xeon).", "HSE06 bands of the undoped cell in VASP (72 atoms): 9,705 s on 32 vCPUs (AMD EPYC)."]}